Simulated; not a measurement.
{"formula": "ScTi2Ga4", "space_group": "I4/mmm", "property": "altermagnetism and spin splitting", "method": {"name": "r²SCAN", "program": "dft", "known_error": "Its classing of a given order agreed with a second analysis for all 137 antiferromagnets in our tests, so it is as sure as the calculated order and structure."}, "notes": ["The remaining notes are on the crystal's structure and ground state.", "r²SCAN can give a metal moments that are too large, or that the real one lacks, and can choose the wrong order."], "structure": {"cell": {"a": 6.552, "c": 5.484}, "sites": [["Sc", "2a", 0, 0, 0], ["Ti", "4d", 0, 0.5, 0.25], ["Ga", "8h", 0.3014, 0.3014, 0]], "relaxed_in": "r²SCAN", "starting_structure": "a calculated one from the Materials Project"}, "values": {"is_altermagnet": false, "largest_spin_moment_within_a_sphere_μB": 0.66}, "ground_state": {"method": "r²SCAN", "program": "dft", "energy_above_hull_meV_per_atom": 0, "magnetic_order": "antiferromagnetic"}, "notes_on_the_results": {"notes": ["In the calculated order, spins are parallel out to 2.74 Å, and opposed in all of the Ti–Ti pairs at 4.63 Å and in all at 5.38 Å. The real crystal's pattern can be another.", "It isn't an altermagnet, since a translation takes one spin's atoms to the other's, which makes the two spins' bands the same at every k-point. None of the orders that were searched is one."]}}